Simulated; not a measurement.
{"formula": "SrSiO3", "space_group": "Pm-3m", "property": "point defect", "of": {"defect": "La on Sr's site"}, "method": {"name": "r²SCAN supercell at one k-point, searched from several starting structures in PBEsol, corrected for its size, and set against HSE06's band edges", "program": "VASP 6.6.1, with our DFT code for the band edges and the permittivity, and pydefect 0.10.1 for the correction"}, "notes": ["Charges from +1 to −1 were calculated, in a supercell of 80 atoms whose images lie 10.3 Å apart. There, at one mean-value k-point, away from Γ, VASP relaxed nine defect structures with PBEsol, and then, with r²SCAN, the best at each charge that the defect held. A relaxation stops, often at its first step in the second functional, once it is predicted to gain under 4 meV more in the first or 8 meV in the second, and that gain is counted. One that runs out of steps may have up to 50 meV left. The size correction (after Kumagai and Oba) uses a static permittivity of 21.", "The remaining notes are on the crystal's structure and ground state.", "The gap in r²SCAN is typically 20 to 30% too narrow, by our tests."], "caution": "Some of these results are doubtful; see the notes after them.", "structure": {"cell": {"a": 3.658}, "sites": [["Sr", "1a", 0, 0, 0], ["Si", "1b", 0.5, 0.5, 0.5], ["O", "3c", 0, 0.5, 0.5]], "relaxed_in": "r²SCAN", "starting_structure": "a calculated one from the Materials Project"}, "values": {"host_band_gap_eV": 4.71, "stable_charges": [1, 0], "transition_levels": [{"charges": "+1/0", "above_valence_band_eV": 4.7, "below_conduction_band_eV": 0.01, "kind": "shallow donor"}], "formation_energy_with_fermi_level_at_valence_band_top_eV": {"+1": -3.5, "0": 1.2}, "formation_energy_with_fermi_level_in_mid_gap_eV": -1.15, "growth_for_these_energies": {"favours_the_defect": "most", "chemical_potentials_from_elements_at_0_K_eV": {"La": -3.37, "Sr": -2.47}, "in_equilibrium_with": ["the phases into which the crystal would decompose, in its place", "elemental Si", "solid SiO₂ from the Materials Project", "solid Sr₂SiO₄ from the Materials Project", "solid SrLa₄Si₃O₁₃ from the Materials Project"]}}, "ground_state": {"method": "r²SCAN", "program": "our DFT code", "energy_above_hull_meV_per_atom": 278, "magnetic_order": "none"}, "notes_on_the_results": {"notes": ["Aligned by the mean electrostatic potential, HSE06's valence-band top lies 0.89 eV below r²SCAN's, and its conduction-band bottom 0.08 eV above r²SCAN's, whose gap is 3.74 eV with the supercell's settings. Unless it is said below, a deep level stays put while those edges move, so its depth changes by that edge's shift.", "The level (+1/0) is shallow: no deeper state of its electron was found by a search that began in PBEsol, and a hydrogen-like model with a calculated band mass of 0.34 free-electron masses binds it by roughly 0.011 eV.", "At a charge of +1, it has 12 O at 2.56 to 2.58 Å, where Sr had 12 O at 2.59 Å.", "These energies put the crystal 222 meV per atom above its competing phases of other formulas, so it is taken as level with them, which narrows the chemical potentials' range or fixes them.", "Where La has a partly filled d or f shell, its levels are less sure, since r²SCAN misplaces such a shell. At a charge of −1 the extra electrons spread widely from each of the search's usual starting structures that settled in PBEsol, whose conduction band lies too low. So three distorted starting structures were relaxed again at a k-point where that band lies 0.96 eV higher. None gave a settled structure with those electrons localised in the gap. A DX centre isn't ruled out.", "O₂ is taken as no richer than at 1000 K and 1 bar, and all else is at 0 K. With the Fermi level less than 3.50 eV above the valence-band top its energy is below zero, so it would form until it had pushed the Fermi level back. No growth is in equilibrium with so unstable a crystal. Its own atoms' chemical potentials are on average 0.22 eV higher than those that are used, and one element's may be many times that, which would shift the formation energies, but not the levels.", "Only the nearest neighbours are listed, so longer bonds may be left out. HSE06 often makes so wide a gap too narrow, by a few tenths of an eV or, in the widest, by over 2 eV, so levels may lie further from one edge or both than is given, and one just inside the true gap may be missed. The edges' error also passes into the formation energies of charged states, and of those with a shallow or localised carrier.", "The remaining notes are on the crystal's structure and ground state.", "The crystal lies 278 meV per atom above another structure of this formula, a measured one (COD 2006166) in space group C2/c."], "on_the_method": {"known_error": "Twenty donors' levels were 0.15 eV from measured ones on average, but the seven deeper than 0.1 eV were 0.4 off and the worst 1.4; formation energies were 0.5 eV off for Schottky and Frenkel pairs, nearly all in halides, and a like calculation of neutral oxygen vacancies was 0.8 eV off."}}, "run_times": {"this_property": ["Our DFT code, r²SCAN single point (5 atoms, 256 k-points): 5 s on 4 vCPUs (Intel Xeon Platinum 8259CL).", "Our DFT code, HSE06 single point with band energies (5 atoms, 5×5×5 k-mesh, bands at 1 k-point): 6 s on 16 vCPUs (AMD EPYC).", "Our DFT code, r²SCAN single point with band energies (5 atoms, 500 k-points, bands at 4 k-points): 5 s on 4 vCPUs (AMD EPYC).", "Our DFT code, r²SCAN DFPT Γ-point phonons, permittivity and Born charges with their ground state (5 atoms, 256 k-points, further k-points of its own for the field's response): 11 s on 4 vCPUs (AMD EPYC).", "pydefect, finite-size charge corrections, 10 runs: 2 s each on 4 vCPUs (Intel Xeon), summing to 20 s.", "Its runs, timed or not, include those on the perfect crystal, and any on an element, but not those behind its hull of competing phases."]}}